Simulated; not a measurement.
{"formula": "IrPdB", "space_group": "P2_1/m", "property": "orbital make-up of the electronic states", "method": {"name": "r²SCAN, with Löwdin's projections of the states", "program": "our DFT code", "known_error": "In our tests on 61 crystals, our DFT code and VASP agreed within 0.05 eV on a centre and 1 point on a share nine times in ten, but another choice of orbitals often changes a share by 10 to 60% of itself, and typically moves a centre by 0.1 eV, or by 0.3 for an early metal's d and 0.7 for a metal's p."}, "notes": ["Our DFT code projects the states on free atoms' orbitals, made orthogonal by Löwdin's method, and our own script averages over energy, so counts and shares are approximate.", "A shell's centre is the mean energy of the middle 80% of its filled states, over all its element's atoms, and its marks are the means around their 10% and 90% points. Its count includes its share of the bonds, so a formally empty shell has one too.", "Energies are from the Fermi level, and states are counted down to −12 eV, or −17 for B 2p. A shell may have gaps between its marks, so its centre is a mean and needn't be a level. Weight in a distant band can pull a mark far out, and the centre too.", "Densities of states are of both spins, and are converged to about 5%, except beside narrow peaks and in dips. Those at the Fermi level are averaged over about 0.1 eV, so beside a steep edge they take in its tail.", "The rest of the states lies in shells that aren't named, such as most elements' outer s, or in no orbital, as between the atoms. Most metals' empty p shells aren't projected on, so their neighbours' counts and shares take in part of that weight.", "These states are calculated without spin–orbit coupling, which would split Ir 5d."], "structure": {"cell": {"a": 4.074, "b": 3.6, "c": 5.501, "beta": 111.14}, "sites": [["Ir", "2e", 0.2352, 0.25, 0.4659], ["Pd", "2e", 0.231, 0.25, 0.9549], ["B", "2e", 0.6658, 0.25, 0.313]], "relaxed_in": "r²SCAN", "starting_structure": "a calculated one from the Alexandria database"}, "values": {"filled_shells": {"Ir 5d": {"electrons_per_atom": 7.8, "centre_eV": -3.62, "lower_mark_eV": -7.1, "upper_mark_eV": -0.9}, "Pd 4d": {"electrons_per_atom": 9.2, "centre_eV": -2.99, "lower_mark_eV": -5.4, "upper_mark_eV": -1.1}, "B 2p": {"electrons_per_atom": 2.5, "centre_eV": -4.92, "lower_mark_eV": -7.1, "upper_mark_eV": -1.8}}, "states_at_the_fermi_level_per_eV_per_atom": 0.32, "mean_states_per_eV_per_atom_in_ranges_from_the_fermi_level": {"−1.5 to 0 eV": 0.77, "−0.3 to 0 eV": 0.34, "0 to 0.3 eV": 0.32, "0 to 1.5 eV": 0.27}, "shares_at_the_fermi_level_percent": {"Ir 5d": 45, "Pd 4d": 33, "B 2p": 8, "the rest": 13}, "states_at_the_fermi_level_per_eV_per_atom_of_its_element": {"Ir 5d": 0.44, "Pd 4d": 0.32, "B 2p": 0.079}}, "ground_state": {"method": "r²SCAN", "program": "our DFT code", "energy_above_hull_meV_per_atom": 29, "magnetic_order": "none"}, "notes_on_the_results": {"notes": ["Within 1.5 eV of the Fermi level the density of states, per eV and atom and averaged over about 0.1 eV, is highest (1.13) at the lower end of that range. Within 1.5 eV of the Fermi level it is lowest (0.22) at +1.35 eV.", "The remaining notes are on the crystal's structure and ground state.", "The crystal lies 29 meV per atom above another structure of this formula, a measured one (COD 1511191) in space group Fdd2."]}, "run_times": {"this_property": ["Our DFT code, r²SCAN single point with density of states (6 atoms, 630 k-points, 3,978-point k-mesh for the density of states): 17 s on 16 vCPUs (AMD EPYC)."]}}